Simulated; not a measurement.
{"formula": "Ba2Pt12Ga7", "space_group": "P-6", "property": "relaxed structure and formation energy", "method": {"name": "r²SCAN", "program": "our DFT code", "known_error": "On alloys and other crystals with few anions or none in our tests, it missed measured formation enthalpies by 0.05 eV per atom and volumes by 1.5% on average. Its competing phases and elements may have used any of our builds. Put on one zero, their energies agreed within 0.13 meV per atom in nine of ten, but about one magnetic run in fifty ended in another state."}, "notes": ["A learned potential took the relaxation's first steps, and DFT finished it. No distortion of lower symmetry was looked for, except any that an order of spins or orbitals brings, so the crystal may be unstable against one.", "The values with spin–orbit coupling rest on a further run, with no atom moved. All the others leave it out. In our tests on six compounds, our DFT code and VASP differed by 0.01 eV per atom on average in the coupling's effect on the formation energy.", "The hull is built from a list of measured and predicted phases of these elements, in the same method. Most of those were relaxed by a learned potential and then loosely by DFT, which in a few left the potential's cell as it was.", "In our tests the cohesive energies of 22 transition metals missed by 0.4 eV per atom on average, and a compound carries its elements' errors in proportion.", "The states at the Fermi level are averaged over about 0.1 eV.", "A label such as Ba1 counts that element's sites, in the structure's order.", "The formation energy is relative to bcc Ba, fcc Pt and α-Ga.", "Our list of phases has no other structure of this formula, so none was compared."], "values": {"formation_energy_eV_per_atom": -0.704, "energy_above_hull_meV_per_atom": 64, "cohesive_energy_eV_per_atom": 5.09, "band_gap_eV": 0.0, "states_at_fermi_level_per_eV_per_atom": 0.4, "unenhanced_sommerfeld_coefficient_mJ_per_K2_per_mol_of_atoms": 0.95, "density_g_per_cm3": 14.01, "volume_Å3_per_atom": 17.52, "magnetic_order": "none", "formation_energy_with_spin_orbit_eV_per_atom": -0.665, "band_gap_with_spin_orbit_eV": 0.0, "states_at_fermi_level_with_spin_orbit_per_eV_per_atom": 0.43, "dimensions_of_bonding": 3, "is_polar": false, "nearest_neighbours_Å": {"Pt–Ga": 2.45, "Ba–Pt": 3.26}, "neighbours": {"Ba1": "12 Pt (6 at 3.37, 3 at 3.39 and 3 at 3.43 Å) and 6 Ga at 3.39 Å", "Ba2": "9 Pt (6 at 3.26 and 3 at 3.61 Å) and 6 Ga at 3.37 Å", "Pt1": "4 Ga (2 at 2.55, 1 at 2.57 and 1 at 2.61 Å), 3 Pt (2 at 2.84 and 1 at 2.92 Å) and 3 Ba (2 at 3.26 and 1 at 3.43 Å)", "Pt2": "4 Ga (1 at 2.45, 1 at 2.53 and 2 at 2.59 Å), 7 Pt at 2.85 to 3.06 Å and 1 Ba at 3.39 Å", "Pt3": "4 Ga (1 at 2.60, 1 at 2.73 and 2 at 2.75 Å), 5 Pt (2 at 2.84, 2 at 2.85 and 1 at 2.88 Å) and 3 Ba (2 at 3.37 and 1 at 3.61 Å)", "Pt4": "5 Ga (1 at 2.52, 2 at 2.67 and 2 at 2.70 Å) and 7 Pt at 2.88 to 3.06 Å", "Ga1": "9 Pt (3 at 2.45 and 6 at 2.70 Å)", "Ga2": "7 Pt at 2.53 to 2.75 Å, 1 Ga at 3.31 Å and 2 Ba at 3.37 Å", "Ga3": "7 Pt at 2.52 to 2.73 Å and 2 Ba at 3.39 Å"}, "lowest_mixture_of_other_formulas": [{"formula": "Ba3Pt11Ga4", "space_group": "C2/m", "share_of_atoms": 0.571, "formation_energy_eV_per_atom": -0.824, "structure_is_from": "our own calculations"}, {"formula": "PtGa", "space_group": "P6_3/mmc", "share_of_atoms": 0.349, "formation_energy_eV_per_atom": -0.708, "structure_is_from": "Alexandria"}, {"formula": "Pt3Ga2", "space_group": "P6_3/mmc", "share_of_atoms": 0.079, "formation_energy_eV_per_atom": -0.632, "structure_is_by_analogy": true}], "energy_above_that_mixture_meV_per_atom": 64}, "structure": {"cell": {"a": 10.115, "c": 4.152}, "sites": [["Ba", "1a", 0, 0, 0], ["Ba", "1d", "1/3", "2/3", 0.5], ["Pt", "3j", 0.138, 0.3863, 0], ["Pt", "3j", 0.3871, 0.1935, 0], ["Pt", "3k", 0.0276, 0.7526, 0.5], ["Pt", "3k", 0.5605, 0.1363, 0.5], ["Ga", "1e", "2/3", "1/3", 0], ["Ga", "3j", 0.038, 0.5791, 0], ["Ga", "3k", 0.2739, 0.0189, 0.5]], "relaxed_in": "r²SCAN", "before_relaxation": {"source": "a calculated one from the Alexandria database", "space_group": "P-6", "cell": {"a": 10.184, "c": 4.211}, "sites": [["Ba", "1a", 0, 0, 0], ["Ba", "1d", "1/3", "2/3", 0.5], ["Pt", "3j", 0.1408, 0.385, 0], ["Pt", "3j", 0.3862, 0.1919, 0], ["Pt", "3k", 0.0257, 0.7511, 0.5], ["Pt", "3k", 0.5618, 0.1373, 0.5], ["Ga", "1e", "2/3", "1/3", 0], ["Ga", "3j", 0.0363, 0.5747, 0], ["Ga", "3k", 0.2735, 0.0173, 0.5]]}}, "notes_on_the_results": {"notes": ["No lower state came from starting with parallel spins."]}, "run_times": {"relaxation_and_ground_state": ["The learned potential PET-MAD, first guess at the structure, which DFT may not use (21 atoms): 11 s on 4 vCPUs (Intel Xeon).", "Our DFT code, r²SCAN single point, 2 runs (21 atoms): 44 s (144 k-points, light settings) and 63 s (54 k-points, spin-polarised) on 4 vCPUs (Intel Xeon).", "Our DFT code, r²SCAN single point, 3 runs (21 atoms): from 21 s (144 k-points, spin-polarised, light settings) to 39 s (300 k-points) on 16 vCPUs (Intel Xeon), summing to 90 s.", "Our DFT code, r²SCAN relaxation (21 atoms, 144 k-points, 5 steps): 15 s on 16 vCPUs (AMD EPYC).", "Our DFT code, r²SCAN single point with band energies (21 atoms, 160 k-points, bands at 109 k-points): 42 s on 16 vCPUs (Intel Xeon).", "Our DFT code, r²SCAN single point with density of states (21 atoms, 63 k-points, 504-point k-mesh for the density of states): 31 s on 16 vCPUs (Intel Xeon).", "Our DFT code, r²SCAN+SOC single point with density of states (21 atoms, 63 k-points, 504-point k-mesh for the density of states): 60 s on 16 vCPUs (AMD EPYC).", "Together these used 71 vCPU-minutes."]}}